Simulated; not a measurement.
{"formula": "Cr2P", "space_group": "P-62m", "property": "orbital make-up of the electronic states", "method": {"name": "r²SCAN, with Löwdin's projections of the states", "program": "our DFT code", "known_error": "In our tests on 61 crystals, our DFT code and VASP agreed within 0.05 eV on a centre and 1 point on a share nine times in ten, but another choice of orbitals often changes a share by 10 to 60% of itself, and typically moves a centre by 0.1 eV, or by 0.3 for an early metal's d and 0.7 for a metal's p."}, "notes": ["Our DFT code projects the states on free atoms' orbitals, made orthogonal by Löwdin's method, and our own script averages over energy, so counts and shares are approximate.", "A shell's centre is the mean energy of the middle 80% of its filled states, over all its element's atoms, and its marks are the means around their 10% and 90% points. Its count includes its share of the bonds, so a formally empty shell has one too.", "Energies are from the Fermi level, and states are counted down to −17 eV. A shell may have gaps between its marks, so its centre is a mean and needn't be a level. Weight in a distant band can pull a mark far out, and the centre too.", "Densities of states are of both spins, and are converged to about 5%, except beside narrow peaks and in dips. Those at the Fermi level are averaged over about 0.1 eV, so beside a steep edge they take in its tail.", "The rest of the states lies in shells that aren't named, such as most elements' outer s, or in no orbital, as between the atoms. Most metals' empty p shells aren't projected on, so their neighbours' counts and shares take in part of that weight.", "The remaining notes are on the crystal's structure and ground state.", "r²SCAN can give a metal moments that are too large, or that the real one lacks, and can choose the wrong order.", "r²SCAN's large moments on Cr made several metals' volumes over 5% too large in our tests."], "structure": {"cell": {"a": 6.232, "c": 3.53}, "sites": [["Cr", "3f", 0.3977, 0, 0], ["Cr", "3g", 0.7491, 0, 0.5], ["P", "1a", 0, 0, 0], ["P", "2d", "1/3", "2/3", 0.5]], "relaxed_in": "r²SCAN", "starting_structure": "a calculated one from the Alexandria database"}, "values": {"filled_shells": {"Cr 3d": {"electrons_per_atom": 5.1, "centre_eV": -2.22, "lower_mark_eV": -5.3, "upper_mark_eV": -0.6}, "P 3p": {"electrons_per_atom": 3.9, "centre_eV": -4.81, "lower_mark_eV": -6.6, "upper_mark_eV": -1.9}}, "states_at_the_fermi_level_per_eV_per_atom": 0.59, "mean_states_per_eV_per_atom_in_ranges_from_the_fermi_level": {"−1.5 to 0 eV": 0.94, "−0.3 to 0 eV": 0.48, "0 to 0.3 eV": 0.5, "0 to 1.5 eV": 0.63}, "shares_at_the_fermi_level_percent": {"Cr 3d": 81, "P 3p": 8, "the rest": 11}, "states_at_the_fermi_level_per_eV_per_atom_of_its_element": {"Cr 3d": 0.71, "P 3p": 0.14}}, "ground_state": {"method": "r²SCAN", "program": "our DFT code", "energy_above_hull_meV_per_atom": 0, "magnetic_order": "ferrimagnetic"}, "notes_on_the_results": {"notes": ["Within 1.5 eV of the Fermi level the density of states, per eV and atom and averaged over about 0.1 eV, is highest (1.42) at −1.15 eV. It stays above half of that from −1.63 to −0.43 eV, which reaches beyond those 1.5 eV. Within 1.5 eV of the Fermi level it is lowest (0.31) at +0.30 eV."]}, "run_times": {"this_property": ["Our DFT code, r²SCAN single point with density of states (9 atoms, 490 k-points, 2,736-point k-mesh for the density of states, spin-polarised): 47 s on 16 vCPUs (AMD EPYC)."]}}